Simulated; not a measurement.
{"formula": "Cu2CdGeTe2S2", "space_group": "Fmm2", "property": "second-order optical susceptibility", "method": {"name": "r²SCAN perturbation theory to third order, for the electrons at low frequency with the ions held", "program": "The DFT code, with our own scripts for the figures over directions", "known_error": "The error of these figures isn't known, since our tests against measurement counted no such run."}, "notes": ["The response has local fields but no excitons, and keeps r²SCAN's own gap, which is about 0.2 eV on its k-mesh, though a mesh can miss the band edges.", "Copper's filled 3d levels lie too high in r²SCAN, which often makes the gap far too narrow, so the electrons' response may be several times too large.", "The values leave out spin–orbit coupling.", "The remaining notes are on the crystal's structure and ground state.", "r²SCAN puts Cu's and Ag's filled d levels too high, so such a compound's gap is typically 0.6 to 1.1 eV too narrow, and can close."], "caution": "Some of these results are doubtful; see the notes after them.", "structure": {"cell": {"a": 8.24, "b": 8.286, "c": 11.227}, "sites": [["Cu", "8b", 0.25, 0.25, 0], ["Cd", "4a", 0, 0, 0.2054], ["Ge", "4a", 0, 0, 0.716], ["Te", "8c", 0, 0.2394, 0.8628], ["S", "8d", 0.2224, 0, 0.5915]], "relaxed_in": "r²SCAN", "starting_structure": "a calculated one from the Open Quantum Materials Database"}, "values": {"powder_d_pm_per_V": null, "largest_d_with_pump_and_harmonic_polarised_alike_pm_per_V": null}, "ground_state": {"method": "r²SCAN", "program": "dft", "energy_above_hull_meV_per_atom": 64, "magnetic_order": "none"}, "notes_on_the_results": {"notes": ["This run failed a check, so its figures are only in these notes, as calculated, and aren't given as values. In r²SCAN the gap is only 0.23 eV, under our limit of 0.3 eV, below which a response of third order may be far off. In r²SCAN the least direct gap is only 0.23 eV, under our limit of 0.7 eV, below which a response of third order depends strongly on the gap, and may not be converged.", "d = χ⁽²⁾/2 in pm/V, with x, y and z along a, b and c: d₃₁ = −571, d₃₂ = +211, d₃₃ = −190, and symmetry gives the rest.", "Kurtz and Perry's root mean square over orientations, as for a powder, is 394 pm/V. With the pump and its harmonic polarised alike, d reaches 699 pm/V, at θ = 52° from z and φ = 0° from x.", "The electrons' refractive index at low frequency is 3.321 for light polarised along a, 3.403 along b and 3.454 along c. Miller's ratio, the powder's d over the cube of the mean susceptibility of 10.5, is 0.339 pm/V. The run bounds its own numerical error at 7.05 pm/V in an entry of d."]}, "run_times": {"this_property": ["r²SCAN DFPT Raman tensors and χ⁽²⁾ with their ground state (8 atoms, 4×4×4 k-mesh, 8×8×8 k-mesh for the density and further k-points of its own for the field's response): 25 min on 16 vCPUs (AMD EPYC)."]}}